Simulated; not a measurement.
{"formula": "TiH2I3", "space_group": "P6_3/mmc", "property": "effective masses", "method": {"name": "r²SCAN+U+rVV10 without spin–orbit coupling or phonons, as the bare bands' conductivity masses, averaged over each edge's carriers at 300 K", "program": "The DFT code and BoltzTraP2 26.3.1"}, "notes": ["A carrier's mass is the harmonic mean over directions.", "The distance to the next band is the least at one k-point, among the states within 0.1 eV of the edge.", "The masses are averaged over magnetic domains.", "Spin–orbit coupling on its heavy atoms can change the masses markedly.", "Spin–orbit coupling splits a degenerate valence top, and can make the holes' density-of-states mass lighter.", "The moments are held in their order, which a real crystal may have lost at 300 K. Another order, even of nearly the same energy, can halve or double a heavy mass.", "These masses can depend strongly on the U, and with the same U two codes differed by a quarter in one of our tests. Real carriers in such a crystal may hop as small polarons, which are left out.", "The remaining notes are on the crystal's structure and ground state.", "In our tests on five chlorides and bromides, the gap in r²SCAN with a U was up to 1.5 eV too narrow.", "r²SCAN+U+rVV10 can choose the wrong magnetic order, or give one to a crystal that really has none.", "A U can give moments to a compound with one d electron that really has none, as it does the metal SrVO₃, and VO₂, whose ions really pair."], "caution": "Some of these results are doubtful; see the notes after them.", "structure": {"cell": {"a": 8.06, "c": 6.636}, "sites": [["Ti", "2a", 0, 0, 0], ["H", "4f", "1/3", "2/3", 0.1938], ["I", "6h", 0.8372, 0.6744, 0.25]], "relaxed_in": "r²SCAN+U+rVV10 (U = 1.4 eV on Ti)", "starting_structure": "a calculated one from the Alexandria database"}, "values": {"electron_mass_mₑ": 5.0, "electron_masses_by_direction_mₑ": {"in the ab plane": 23, "along c": 1.9}, "electron_density_of_states_mass_mₑ": 7.9, "effective_density_of_conduction_states_at_300_K_per_cm3": 5.6e+20, "distance_to_the_next_conduction_band_of_its_spin_eV": 0.0, "hole_mass_mₑ": 3.1, "hole_masses_by_direction_mₑ": {"in the ab plane": 6.1, "along c": 1.5}, "hole_density_of_states_mass_mₑ": 4.7, "effective_density_of_valence_states_at_300_K_per_cm3": 2.5e+20, "distance_to_the_next_valence_band_of_its_spin_eV": 0.0}, "ground_state": {"method": "r²SCAN+U+rVV10", "program": "dft", "energy_above_hull_meV_per_atom": 32, "magnetic_order": "antiferromagnetic", "kind_of_order_is_decided_in_this_method": false}, "notes_on_the_results": {"notes": ["Two bands of one spin meet at the conduction bottom, to within 5 meV.", "Two bands of one spin meet at the valence top, to within 5 meV.", "The magnetic cell is twice as large as the crystal's primitive cell. That folds the bands, so the next band can be the same one, brought from another wavevector.", "The remaining notes are on the crystal's structure and ground state.", "The magnetic order is undecided, since the states that were compared may fill their orbitals differently."], "on_the_method": {"known_error": "We have no test on magnets or on bands as narrow as its electrons' and holes', whose masses depend strongly on the functional and the U, and whose real carriers often hop as small polarons."}}, "run_times": {"this_property": ["r²SCAN+U+rVV10 single point with band energies, 5 runs (24 atoms, 60 k-points, spin-polarised): from 52 s (bands at 24 k-points) to 4.0 min (bands at 189 k-points) on 16 vCPUs (Intel Xeon), summing to 14 min.", "BoltzTraP2, band interpolation and Boltzmann transport (24 atoms, 16 bands, 328 irreducible k-points): 4 s on 4 vCPUs (Intel Xeon).", "Together these used 3.8 vCPU-hours."]}}